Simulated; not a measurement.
{"formula": "Ag2SnTe2S", "space_group": "Cmc2_1", "property": "point defect", "of": {"defect": "interstitial H"}, "method": {"name": "HSE06 supercell at one k-point, with the atoms held where r²SCAN+rVV10 left them after a search in PBEsol, and corrected for its size", "program": "VASP 6.6.1, with our DFT code for the band gap and the permittivities, and pydefect 0.10.1 for the correction", "known_error": "Hydrogen's levels were 0.09 eV from measured ones on average in eight semiconductors."}, "notes": ["Charges from +1 to −1 were calculated, in a supercell of 48 atoms whose images lie 10.3 Å apart. There, at one mean-value k-point, away from Γ, VASP relaxed twelve defect structures with PBEsol, and then, with r²SCAN+rVV10, the best at each charge that the defect held. A relaxation stops, often at its first step in the second functional, once it is predicted to gain under 4 meV more in the first or 8 meV in the second, and that gain is counted. One that runs out of steps may have up to 50 meV left. The size correction (after Kumagai and Oba) uses a static permittivity of 12.3 to 13.9 by axis, from our DFT code's perturbation theory with r²SCAN. That functional gives this crystal a direct gap of only 0.28 eV, so the permittivity is a rough one, from a coarse k-mesh that avoids the points of high symmetry.", "Only its likeliest places were calculated, so a lower one may have been missed. Only the nearest neighbours are listed, so longer bonds may be left out.", "The remaining notes are on the crystal's structure and ground state.", "r²SCAN+rVV10 puts Cu's and Ag's filled d levels too high, so such a compound's gap is typically 0.6 to 1.1 eV too narrow, and can close."], "caution": "Some of these results are doubtful; see the notes after them.", "values": {"host_band_gap_eV": 0.59, "stable_charges": [1, -1], "further_charges_may_be_stable": true, "transition_levels": [{"charges": "+1/-1", "above_valence_band_eV": 0.52, "below_conduction_band_eV": 0.07}]}, "structure": {"cell": {"a": 13.343, "b": 7.507, "c": 7.085}, "sites": [["Ag", "8b", 0.1448, 0.1743, 0], ["Sn", "4a", 0, 0.3425, 0.4975], ["Te", "8b", 0.1694, 0.1762, 0.6142], ["S", "4a", 0, 0.3503, 0.1368]], "relaxed_in": "r²SCAN+rVV10", "starting_structure": "a calculated one from the Alexandria database"}, "ground_state": {"method": "r²SCAN+rVV10", "program": "our DFT code", "energy_above_hull_meV_per_atom": 72, "magnetic_order": "none"}, "notes_on_the_results": {"notes": ["VASP then ran HSE06 on three of the defect's structures and on the perfect cell, with the atoms held. Those are the states that were stable in r²SCAN or might become so, and the hybrid hasn't tested any other charge. The valence-band top is the perfect cell's highest level, moved by r²SCAN's step from its k-point to the true top, and the gap of 0.6 eV is HSE06's by our DFT code. These values leave out spin–orbit coupling, which narrows the ground state's gap by 0.04 eV.", "As the Fermi level rises through the gap, the defect's charge goes from +1 to −1. (+1/−1) lies 0.52 eV above the valence-band top and 0.07 eV below the conduction-band bottom. It takes more than one electron at once, but there the charge 0 lies 0.06 eV higher, so near that a negative U isn't shown.", "Counting from the valence-band top, the study from r²SCAN+rVV10's energies, in the same gap, has (+1/−1) at 0.42 eV.", "At a charge of +1, it has 1 Te at 1.74 Å and 1 Ag at 1.99 Å. At a charge of −1, it has 1 Te at 1.73 Å and 1 Ag at 2.09 Å, and one S atom has moved 1.4 Å towards it.", "Not every starting structure settled in the search for a distortion that traps an electron at a charge of +1, so a lower state at a charge of 0 may have been missed.", "The level (+1/−1) lies so near the conduction-band bottom that the charge −1 may not be stable."]}, "run_times": {"this_property": ["Our DFT code, r²SCAN single point, 2 runs (12 atoms): 15 s (36 k-points) and 29 s (120 k-points) on 4 vCPUs (AMD EPYC).", "Our DFT code, r²SCAN single point with band energies (12 atoms, 72 k-points, bands at 85 k-points): 23 s on 16 vCPUs (AMD EPYC).", "Our DFT code, r²SCAN single point with band energies, 2 runs (12 atoms, 72 k-points): 23 s (bands at 4 k-points) and 27 s (bands at 12 k-points) on 4 vCPUs (AMD EPYC).", "Our DFT code, HSE06 single point with band energies, 2 runs (12 atoms, 48 k-points): 3.9 min (bands at 3 k-points) and 4.5 min (bands at 4 k-points) on 16 vCPUs (AMD EPYC).", "Our DFT code, HSE06 single point (12 atoms, 48 k-points): 3.8 min on 16 vCPUs (AMD EPYC).", "Our DFT code, r²SCAN single point with band energies (12 atoms, 64 k-points, bands at 4 k-points): 20 s on 4 vCPUs (AMD EPYC).", "Our DFT code, r²SCAN DFPT permittivity and Born charges with their ground state (12 atoms, 3×3×3 k-mesh): 4.3 min on 16 vCPUs (AMD EPYC).", "Our DFT code, r²SCAN DFPT Γ-point phonons with their ground state (12 atoms, 3×3×3 k-mesh): 34 min on 16 vCPUs (AMD EPYC).", "pydefect, finite-size charge corrections, 14 runs: 2 to 4 s each on 4 vCPUs (AMD EPYC), summing to 42 s.", "Its runs, timed or not, include those on the perfect crystal, and the semilocal search for the defect's structures."]}}